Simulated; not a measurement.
{"series": "The size of Mo on a site of Ta in metals", "what_changes": "the host", "about": "These values are gathered from the members' own records, and the series may have further members that aren't given here. A pair of members is compared in the methods that have both. The methods disagree on it if two put it in opposite orders, each by more than any stated margin, and it's otherwise too close to tell if one is within that margin. Signs are counted likewise. A percentage is null where the mean size is within the margin. Agreement between methods doesn't show that they're right.", "quantities": [{"quantity": "the relaxation volume, in Å³", "methods_and_checks": ["Plane-wave PAW DFT, from supercells' stresses, with each method on its own lattice. On about 4×4×4 k-points the main method (PBEsol, or RPBE in Fe, Co and Ni) missed 63 measured volumes of solutes and vacancies in elemental metals by just over 25% of their mean size on average, with every clear sign right, which narrowly fails a mark that was set beforehand. It was worst in iron and for both vacancies that were checked, whose contractions came out about twice the measured ones. No compound was checked. The series' departures from straight lines depend on the k-mesh, and are unsure."], "members": [{"member": "WC-type TaN", "PBEsol": -1.7, "r²SCAN": -1.6, "RPBE": -1.8}, {"member": "rock-salt TaC", "PBEsol": -1.4, "r²SCAN": -1.3, "RPBE": -1.4}], "agreement": {"margin": 0.7, "all methods": {"on_each_member's_sign": {"agree": 2, "disagree": 0}, "on_each_pair's_order": {"agree": 0, "disagree": 0, "too_close_to_tell": 1}}, "r²SCAN against PBEsol": {"on_each_member's_sign": {"agree": 2, "disagree": 0}, "on_each_pair's_order": {"agree": 0, "disagree": 0, "too_close_to_tell": 1}, "mean_difference": 0.1, "mean_absolute_difference_as_percent_of_the_mean_size": 6.5, "mean_absolute_difference_in_changes_between_members_as_percent_of_their_mean_size": null}, "RPBE against PBEsol": {"on_each_member's_sign": {"agree": 2, "disagree": 0}, "on_each_pair's_order": {"agree": 0, "disagree": 0, "too_close_to_tell": 1}, "mean_difference": -0.05, "mean_absolute_difference_as_percent_of_the_mean_size": 3.2, "mean_absolute_difference_in_changes_between_members_as_percent_of_their_mean_size": null}}}]}